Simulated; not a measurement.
{"material": "amorphous Ta₀.₉Nb₀.₁O₂.₅ on GaN", "family": "amorphous insulators on GaN and silicon carbide", "design": {"channel": "GaN", "host": "Ta", "guest": "Nb", "share": 0.1, "nitrogen": 0}, "what": "one periodic stack of amorphous Ta₀.₉Nb₀.₁O₂.₅ and GaN(0001), with two interfaces", "formula": "Ga120Nb3Ta27H18N120O84", "method": "Quenched from the melt with the learned potential PET-MAD, and partly relaxed in r²SCAN with the channel's inner planes held. The barriers use this stack's line-up, HSE06 edges for the channel, and dielectric-dependent PBE0 edges for the vibrating glass. The channel is two mirrored halves, whose backs are capped with hydrogen and face each other across a gap.", "check_against_measurements": {"summary": "Barriers for holes were compared with 18 photoemission values from three groups, mostly of simple oxides on GaN. A change of insulator within one group's values was 0.63 eV off, against 1.03 eV for predicting no change, but among the metal oxides alone it was hardly better than predicting no change. Barriers for electrons failed the same check (1.6 eV off, no better than no change), and oxynitrides, the interface's own dipole and the other properties are unchecked.", "properties": {"barrier for holes": {"bar": "missed, with an error in a change of 0.63 eV, where 0.5 was allowed and predicting no change gives 1.03", "least_change_taken_as_resolved": "0.65 eV"}}, "failed": {"barrier for electrons": "an error in a change of 1.63 eV, against a bar of 0.50 and 1.60 for predicting no change"}}, "known_limit": "Against 12 measured cases on GaN and SiC, ten of this method's conduction edges were within about 0.8 eV, as often high as low. MgO's was about 3 eV too low, and that of an oxide of Al and Ti 1.5 eV too high. So a change in the barrier for electrons between insulators was no better than predicting none.", "caveats": ["By our own rule, a cell is partly crystallised if its cations' strongest Bragg peak is over half a perfect crystal's. Glassy ones have 0.15 to 0.4 of it, and some lie between.", "The hybrid's gaps of these glasses can miss those of real films by about 2 eV either way. Silica's is 9.9 eV against a measured 8.9 (Afanas'ev and Stesmans, 2000), and MgO's barriers on GaN are 2.3 eV for holes and 0.1 for electrons, against a measured 1.2 and 2.8 (Supardan and colleagues, 2019)."], "against_photoemission": "This very pair wasn't compared. In the check's Ta₂O₅ on GaN, the insulator's conduction edge over the channel's valence edge is 0.78 eV above one group's measured value, and the barrier for holes is 0.44 eV above one group's measured value. This design may miss by another amount.", "quench_ps": 13.8, "partly_crystallised": false, "strongest_bragg_peak_of_the_cations": 0.308, "barriers_ev": {"electrons": 1.091, "holes": 1.205}, "r2scan_gap_at_one_k_point_ev": 2.33, "largest_force_left_ev_angstrom": 0.586, "structure_from_learned_potential": {"lattice_angstrom": [[9.567, 5.524, 0.0], [-9.567, 5.524, 0.0], [0.0, 0.0, 46.533]], "sites_fractional": [["Ga", 0.009, 0.501, 0.6047], ["Ga", 0.1706, 0.83, 0.6062], ["Ga", 0.0065, 0.0006, 0.6035], ["Ga", 0.1685, 0.3298, 0.6022], ["Ga", 0.3356, 0.6661, 0.6016], ["Ga", 0.3335, 0.1636, 0.604], ["Ga", 0.5012, 0.5039, 0.6037], ["Ga", 0.6694, 0.8389, 0.5998], ["Ga", 0.4999, 0.003, 0.6021], ["Ga", 0.6693, 0.3324, 0.5968], ["Ga", 0.8345, 0.6711, 0.6057], ["Ga", 0.8383, 0.1701, 0.6004], ["N", 0.1687, 0.6673, 0.5889], ["N", 0.3301, 0.9977, 0.5891], ["N", 0.1713, 0.1656, 0.5881], ["N", 0.3351, 0.4978, 0.5889], ["N", 0.5008, 0.8372, 0.5886], ["N", 0.5017, 0.3348, 0.5905], ["N", 0.6688, 0.6679, 0.5889], ["N", 0.8403, 0.0031, 0.5887], ["N", 0.6689, 0.1668, 0.5875], ["N", 0.8376, 0.503, 0.5917], ["N", 0.0028, 0.8297, 0.5907], ["N", 0.0056, 0.337, 0.588], ["Ga", 0.1668, 0.6675, 0.5475], ["Ga", 0.3314, 0.9989, 0.5476], ["Ga", 0.167, 0.1663, 0.5471], ["Ga", 0.3331, 0.4994, 0.5472], ["Ga", 0.4994, 0.8337, 0.5468], ["Ga", 0.498, 0.3332, 0.5471], ["Ga", 0.6673, 0.6662, 0.5473], ["Ga", 0.8354, 0.0006, 0.5469], ["Ga", 0.6667, 0.1652, 0.5458], ["Ga", 0.8364, 0.5028, 0.5476], ["Ga", 0.0012, 0.8329, 0.5484], ["Ga", 0.0017, 0.3349, 0.5469], ["N", 0.0, 0.5, 0.5334], ["N", 0.1667, 0.8333, 0.5334], ["N", 0.0, 0.0, 0.5334], ["N", 0.1667, 0.3333, 0.5334], ["N", 0.3333, 0.6667, 0.5334], ["N", 0.3333, 0.1667, 0.5334], ["N", 0.5, 0.5, 0.5334], ["N", 0.6667, 0.8333, 0.5334], ["N", 0.5, 0.0, 0.5334], ["N", 0.6667, 0.3333, 0.5334], ["N", 0.8333, 0.6667, 0.5334], ["N", 0.8333, 0.1667, 0.5334], ["Ga", 0.0, 0.5, 0.4913], ["Ga", 0.1667, 0.8333, 0.4913], ["Ga", 0.0, 0.0, 0.4913], ["Ga", 0.1667, 0.3333, 0.4913], ["Ga", 0.3333, 0.6667, 0.4913], ["Ga", 0.3333, 0.1667, 0.4913], ["Ga", 0.5, 0.5, 0.4913], ["Ga", 0.6667, 0.8333, 0.4913], ["Ga", 0.5, 0.0, 0.4913], ["Ga", 0.6667, 0.3333, 0.4913], ["Ga", 0.8333, 0.6667, 0.4913], ["Ga", 0.8333, 0.1667, 0.4913], ["N", 0.1667, 0.6667, 0.4776], ["N", 0.3333, 1.0, 0.4776], ["N", 0.1667, 0.1667, 0.4776], ["N", 0.3333, 0.5, 0.4776], ["N", 0.5, 0.8333, 0.4776], ["N", 0.5, 0.3333, 0.4776], ["N", 0.6667, 0.6667, 0.4776], ["N", 0.8333, 1.0, 0.4776], ["N", 0.6667, 0.1667, 0.4776], ["N", 0.8333, 0.5, 0.4776], ["N", 0.0, 0.8333, 0.4776], ["N", 1.0, 0.3333, 0.4776], ["Ga", 0.1667, 0.6667, 0.4355], ["Ga", 0.3333, 1.0, 0.4355], ["Ga", 0.1667, 0.1667, 0.4355], ["Ga", 0.3333, 0.5, 0.4355], ["Ga", 0.5, 0.8333, 0.4355], ["Ga", 0.5, 0.3333, 0.4355], ["Ga", 0.6667, 0.6667, 0.4355], ["Ga", 0.8333, 1.0, 0.4355], ["Ga", 0.6667, 0.1667, 0.4355], ["Ga", 0.8333, 0.5, 0.4355], ["Ga", 0.0, 0.8333, 0.4355], ["Ga", 1.0, 0.3333, 0.4355], ["N", 0.0, 0.5, 0.4218], ["N", 0.1667, 0.8333, 0.4218], ["N", 0.0, 0.0, 0.4218], ["N", 0.1667, 0.3333, 0.4218], ["N", 0.3333, 0.6667, 0.4218], ["N", 0.3333, 0.1667, 0.4218], ["N", 0.5, 0.5, 0.4218], ["N", 0.6667, 0.8333, 0.4218], ["N", 0.5, 0.0, 0.4218], ["N", 0.6667, 0.3333, 0.4218], ["N", 0.8333, 0.6667, 0.4218], ["N", 0.8333, 0.1667, 0.4218], ["Ga", 0.0, 0.5, 0.3797], ["Ga", 0.1667, 0.8333, 0.3797], ["Ga", 0.0, 0.0, 0.3797], ["Ga", 0.1667, 0.3333, 0.3797], ["Ga", 0.3333, 0.6667, 0.3797], ["Ga", 0.3333, 0.1667, 0.3797], ["Ga", 0.5, 0.5, 0.3797], ["Ga", 0.6667, 0.8333, 0.3797], ["Ga", 0.5, 0.0, 0.3797], ["Ga", 0.6667, 0.3333, 0.3797], ["Ga", 0.8333, 0.6667, 0.3797], ["Ga", 0.8333, 0.1667, 0.3797], ["N", 0.1667, 0.6667, 0.3659], ["N", 0.3333, 1.0, 0.3659], ["N", 0.1667, 0.1667, 0.3659], ["N", 0.3333, 0.5, 0.3659], ["N", 0.5, 0.8333, 0.3659], ["N", 0.5, 0.3333, 0.3659], ["N", 0.6667, 0.6667, 0.3659], ["N", 0.8333, 1.0, 0.3659], ["N", 0.6667, 0.1667, 0.3659], ["N", 0.8333, 0.5, 0.3659], ["N", 0.0, 0.8333, 0.3659], ["N", 1.0, 0.3333, 0.3659], ["H", 0.3333, 1.0, 0.344], ["H", 0.1667, 0.1667, 0.344], ["H", 0.3333, 0.5, 0.344], ["H", 0.5, 0.8333, 0.344], ["H", 0.6667, 0.6667, 0.344], ["H", 0.6667, 0.1667, 0.344], ["H", 0.8333, 0.5, 0.344], ["H", 0.0, 0.8333, 0.344], ["H", 1.0, 0.3333, 0.344], ["Ga", 0.9956, 0.4994, 0.0021], ["Ga", 0.1657, 0.8284, 0.9983], ["Ga", 0.9953, 0.9994, 0.9981], ["Ga", 0.162, 0.3304, 0.003], ["Ga", 0.3278, 0.6601, 0.0007], ["Ga", 0.3271, 0.1649, 0.9999], ["Ga", 0.4959, 0.4954, 0.0023], ["Ga", 0.6667, 0.8294, 0.9981], ["Ga", 0.5012, 0.0004, 0.0003], ["Ga", 0.6655, 0.3315, 0.0026], ["Ga", 0.8272, 0.6622, 0.9999], ["Ga", 0.8314, 0.1701, 0.9975], ["N", 0.1646, 0.6651, 0.0149], ["N", 0.3308, 0.9979, 0.0125], ["N", 0.1597, 0.1611, 0.0145], ["N", 0.3302, 0.4963, 0.0149], ["N", 0.4986, 0.8291, 0.012], ["N", 0.4957, 0.3282, 0.0142], ["N", 0.6635, 0.6653, 0.0143], ["N", 0.8284, 0.9999, 0.0121], ["N", 0.6668, 0.1653, 0.0148], ["N", 0.83, 0.5006, 0.0154], ["N", 0.9979, 0.8317, 0.0115], ["N", 0.9945, 0.3326, 0.0147], ["Ga", 0.1665, 0.6669, 0.0561], ["Ga", 0.3329, 0.9995, 0.055], ["Ga", 0.1654, 0.1651, 0.0559], ["Ga", 0.3329, 0.4998, 0.0564], ["Ga", 0.5005, 0.8328, 0.055], ["Ga", 0.4993, 0.3322, 0.0561], ["Ga", 0.667, 0.6673, 0.0559], ["Ga", 0.8327, 0.0005, 0.0546], ["Ga", 0.6677, 0.1664, 0.056], ["Ga", 0.8332, 0.5006, 0.0565], ["Ga", 0.0001, 0.8334, 0.0546], ["Ga", 0.9982, 0.3327, 0.0561], ["N", 0.0, 0.5, 0.0696], ["N", 0.1667, 0.8333, 0.0696], ["N", 0.0, 0.0, 0.0696], ["N", 0.1667, 0.3333, 0.0696], ["N", 0.3333, 0.6667, 0.0696], ["N", 0.3333, 0.1667, 0.0696], ["N", 0.5, 0.5, 0.0696], ["N", 0.6667, 0.8333, 0.0696], ["N", 0.5, 0.0, 0.0696], ["N", 0.6667, 0.3333, 0.0696], ["N", 0.8333, 0.6667, 0.0696], ["N", 0.8333, 0.1667, 0.0696], ["Ga", 0.0, 0.5, 0.1116], ["Ga", 0.1667, 0.8333, 0.1116], ["Ga", 0.0, 0.0, 0.1116], ["Ga", 0.1667, 0.3333, 0.1116], ["Ga", 0.3333, 0.6667, 0.1116], ["Ga", 0.3333, 0.1667, 0.1116], ["Ga", 0.5, 0.5, 0.1116], ["Ga", 0.6667, 0.8333, 0.1116], ["Ga", 0.5, 0.0, 0.1116], ["Ga", 0.6667, 0.3333, 0.1116], ["Ga", 0.8333, 0.6667, 0.1116], ["Ga", 0.8333, 0.1667, 0.1116], ["N", 0.1667, 0.6667, 0.1254], ["N", 0.3333, 1.0, 0.1254], ["N", 0.1667, 0.1667, 0.1254], ["N", 0.3333, 0.5, 0.1254], ["N", 0.5, 0.8333, 0.1254], ["N", 0.5, 0.3333, 0.1254], ["N", 0.6667, 0.6667, 0.1254], ["N", 0.8333, 1.0, 0.1254], ["N", 0.6667, 0.1667, 0.1254], ["N", 0.8333, 0.5, 0.1254], ["N", 0.0, 0.8333, 0.1254], ["N", 1.0, 0.3333, 0.1254], ["Ga", 0.1667, 0.6667, 0.1674], ["Ga", 0.3333, 1.0, 0.1674], ["Ga", 0.1667, 0.1667, 0.1674], ["Ga", 0.3333, 0.5, 0.1674], ["Ga", 0.5, 0.8333, 0.1674], ["Ga", 0.5, 0.3333, 0.1674], ["Ga", 0.6667, 0.6667, 0.1674], ["Ga", 0.8333, 1.0, 0.1674], ["Ga", 0.6667, 0.1667, 0.1674], ["Ga", 0.8333, 0.5, 0.1674], ["Ga", 0.0, 0.8333, 0.1674], ["Ga", 1.0, 0.3333, 0.1674], ["N", 0.0, 0.5, 0.1812], ["N", 0.1667, 0.8333, 0.1812], ["N", 0.0, 0.0, 0.1812], ["N", 0.1667, 0.3333, 0.1812], ["N", 0.3333, 0.6667, 0.1812], ["N", 0.3333, 0.1667, 0.1812], ["N", 0.5, 0.5, 0.1812], ["N", 0.6667, 0.8333, 0.1812], ["N", 0.5, 0.0, 0.1812], ["N", 0.6667, 0.3333, 0.1812], ["N", 0.8333, 0.6667, 0.1812], ["N", 0.8333, 0.1667, 0.1812], ["Ga", 0.0, 0.5, 0.2233], ["Ga", 0.1667, 0.8333, 0.2233], ["Ga", 0.0, 0.0, 0.2233], ["Ga", 0.1667, 0.3333, 0.2233], ["Ga", 0.3333, 0.6667, 0.2233], ["Ga", 0.3333, 0.1667, 0.2233], ["Ga", 0.5, 0.5, 0.2233], ["Ga", 0.6667, 0.8333, 0.2233], ["Ga", 0.5, 0.0, 0.2233], ["Ga", 0.6667, 0.3333, 0.2233], ["Ga", 0.8333, 0.6667, 0.2233], ["Ga", 0.8333, 0.1667, 0.2233], ["N", 0.1667, 0.6667, 0.237], ["N", 0.3333, 1.0, 0.237], ["N", 0.1667, 0.1667, 0.237], ["N", 0.3333, 0.5, 0.237], ["N", 0.5, 0.8333, 0.237], ["N", 0.5, 0.3333, 0.237], ["N", 0.6667, 0.6667, 0.237], ["N", 0.8333, 1.0, 0.237], ["N", 0.6667, 0.1667, 0.237], ["N", 0.8333, 0.5, 0.237], ["N", 0.0, 0.8333, 0.237], ["N", 1.0, 0.3333, 0.237], ["H", 0.3333, 1.0, 0.2589], ["H", 0.1667, 0.1667, 0.2589], ["H", 0.3333, 0.5, 0.2589], ["H", 0.5, 0.8333, 0.2589], ["H", 0.6667, 0.6667, 0.2589], ["H", 0.6667, 0.1667, 0.2589], ["H", 0.8333, 0.5, 0.2589], ["H", 0.0, 0.8333, 0.2589], ["H", 1.0, 0.3333, 0.2589], ["O", 0.9885, 0.5746, 0.7576], ["O", 0.4463, 0.5667, 0.9124], ["Ta", 0.0706, 0.6856, 0.7912], ["O", 0.6969, 0.3391, 0.9636], ["O", 0.5781, 0.532, 0.7884], ["Ta", 0.8086, 0.3628, 0.8453], ["O", 0.6837, 0.8012, 0.9572], ["Ta", 0.6802, 0.9536, 0.8256], ["O", 0.8673, 0.2666, 0.7496], ["O", 0.3934, 0.5039, 0.7472], ["O", 0.9853, 0.3714, 0.8536], ["O", 0.8694, 0.0057, 0.8381], ["O", 0.0194, 0.2703, 0.8041], ["O", 0.1298, 0.8505, 0.814], ["Ta", 0.5171, 0.8329, 0.7143], ["O", 0.6997, 0.5341, 0.9125], ["O", 0.0074, 0.1521, 0.6841], ["O", 0.6694, 0.0161, 0.7089], ["O", 0.3341, 0.6535, 0.6405], ["O", 0.9831, 0.5218, 0.9626], ["Ta", 0.4321, 0.9469, 0.7727], ["O", 0.6738, 0.7747, 0.9046], ["Ta", 0.3038, 0.1924, 0.9222], ["O", 0.9411, 0.8546, 0.9058], ["O", 0.5002, 0.2281, 0.9283], ["O", 0.5273, 0.7765, 0.7533], ["Ta", 0.2601, 0.0365, 0.8229], ["O", 0.0646, 0.6107, 0.699], ["Ta", 0.7369, 0.6461, 0.8165], ["Ta", 0.8442, 0.2203, 0.7882], ["O", 0.2893, 0.6274, 0.962], ["Ta", 0.1687, 0.6487, 0.938], ["O", 0.1451, 0.0565, 0.8528], ["O", 0.362, 0.0544, 0.7875], ["O", 0.8462, 0.2038, 0.6384], ["Ta", 0.6577, 0.6975, 0.6595], ["O", 0.2486, 0.7779, 0.7744], ["O", 0.1455, 0.2843, 0.6405], ["O", 0.4037, 0.2433, 0.8296], ["O", 0.9862, 0.6354, 0.9164], ["O", 0.493, 0.4952, 0.9629], ["Ta", 0.3365, 0.9255, 0.888], ["Ta", 0.8221, 0.489, 0.9371], ["O", 0.1938, 0.3159, 0.8452], ["O", 0.7851, 0.6245, 0.9607], ["O", 0.5435, 0.5561, 0.8549], ["Ta", 0.9639, 0.4658, 0.725], ["O", 0.8912, 0.5352, 0.8652], ["Ta", 0.173, 0.4699, 0.8364], ["Ta", 0.1631, 0.1377, 0.6681], ["O", 0.5737, 0.8466, 0.8593], ["O", 0.6473, 0.7623, 0.8087], ["Ta", 0.9898, 0.2943, 0.665], ["O", 0.5248, 0.1502, 0.6962], ["Ta", 0.4761, 0.6183, 0.7802], ["O", 0.0416, 0.5032, 0.6434], ["O", 0.9619, 0.9912, 0.9587], ["O", 0.5223, 0.0287, 0.9028], ["O", 0.8756, 0.3004, 0.6951], ["Ta", 0.953, 0.7179, 0.8807], ["Ta", 0.2164, 0.661, 0.6679], ["Ta", 0.844, 0.9233, 0.9266], ["O", 0.1492, 0.2172, 0.9156], ["Ta", 0.5202, 0.3567, 0.8571], ["O", 0.5155, 0.5345, 0.6433], ["O", 0.0415, 0.002, 0.6418], ["O", 0.6666, 0.8429, 0.6392], ["O", 0.4145, 0.91, 0.7327], ["O", 0.222, 0.0254, 0.6883], ["O", 0.2573, 0.0143, 0.9084], ["O", 0.3058, 0.5934, 0.8628], ["O", 0.7889, 0.3289, 0.9151], ["O", 0.7317, 0.1482, 0.8306], ["Nb", 0.6803, 0.1945, 0.722], ["O", 0.7588, 0.3914, 0.7243], ["O", 0.5067, 0.9024, 0.8045], ["O", 0.1349, 0.8031, 0.8714], ["O", 0.292, 0.1732, 0.9617], ["O", 0.0885, 0.4505, 0.9197], ["O", 0.8854, 0.6834, 0.7936], ["O", 0.2944, 0.7549, 0.9068], ["O", 0.3313, 0.1597, 0.6438], ["O", 0.1616, 0.4576, 0.6802], ["O", 0.5431, 0.0331, 0.9622], ["O", 0.3216, 0.5464, 0.8047], ["O", 0.1772, 0.7974, 0.9596], ["O", 0.3539, 0.6468, 0.7015], ["Ta", 0.3834, 0.0262, 0.6704], ["Ta", 0.2706, 0.4518, 0.7145], ["O", 0.3854, 0.8579, 0.6816], ["O", 0.8728, 0.087, 0.9107], ["O", 0.6901, 0.4657, 0.8315], ["O", 0.8415, 0.1943, 0.9576], ["O", 0.6303, 0.275, 0.8661], ["Ta", 0.6129, 0.6165, 0.9356], ["Nb", 0.0184, 0.2707, 0.9329], ["Nb", 0.4971, 0.6661, 0.8772], ["O", 0.6054, 0.1283, 0.7591], ["O", 0.8101, 0.6843, 0.6453], ["O", 0.2785, 0.3058, 0.6964], ["O", 0.3701, 0.991, 0.8499], ["O", 0.2023, 0.8133, 0.6453], ["O", 0.8408, 0.7371, 0.8505], ["Ta", 0.623, 0.1664, 0.9331], ["O", 0.1253, 0.3161, 0.9648], ["O", 0.1138, 0.4227, 0.7347], ["O", 0.8307, 0.3762, 0.8049], ["Ta", 0.0594, 0.1348, 0.8301], ["O", 0.5009, 0.0566, 0.6389], ["O", 0.1398, 0.0961, 0.7997], ["O", 0.0973, 0.5767, 0.817], ["O", 0.7695, 0.0267, 0.7873], ["O", 0.6246, 0.7421, 0.6967], ["O", 0.4052, 0.3137, 0.8895]]}, "structure_after_r2scan": {"lattice_angstrom": [[9.567, 5.524, 0.0], [-9.567, 5.524, 0.0], [0.0, 0.0, 46.533]], "sites_fractional": [["Ga", 0.0067, 0.5006, 0.6035], ["Ga", 0.1658, 0.8297, 0.6037], ["Ga", 0.0053, 0.0023, 0.6041], ["Ga", 0.1685, 0.3312, 0.6019], ["Ga", 0.3345, 0.6681, 0.6025], ["Ga", 0.3328, 0.1636, 0.604], ["Ga", 0.5012, 0.5041, 0.604], ["Ga", 0.6687, 0.8383, 0.6006], ["Ga", 0.497, 0.0007, 0.6029], ["Ga", 0.668, 0.3325, 0.5969], ["Ga", 0.8354, 0.6705, 0.604], ["Ga", 0.8377, 0.17, 0.6012], ["N", 0.1679, 0.6667, 0.5882], ["N", 0.3301, 0.9986, 0.5889], ["N", 0.1708, 0.1664, 0.5884], ["N", 0.3357, 0.5008, 0.5894], ["N", 0.5011, 0.8372, 0.5889], ["N", 0.5007, 0.3349, 0.5904], ["N", 0.6682, 0.668, 0.5887], ["N", 0.8389, 0.0033, 0.5892], ["N", 0.667, 0.1657, 0.5884], ["N", 0.8362, 0.5018, 0.5906], ["N", 0.0009, 0.8335, 0.5899], ["N", 0.0044, 0.3359, 0.5877], ["Ga", 0.1671, 0.6672, 0.5472], ["Ga", 0.332, 0.9994, 0.5475], ["Ga", 0.1668, 0.1662, 0.5472], ["Ga", 0.3334, 0.5001, 0.5475], ["Ga", 0.4995, 0.8337, 0.5471], ["Ga", 0.4979, 0.3334, 0.5472], ["Ga", 0.6669, 0.6665, 0.5472], ["Ga", 0.8351, 0.0005, 0.5472], ["Ga", 0.6665, 0.1649, 0.5463], ["Ga", 0.8358, 0.5023, 0.5472], ["Ga", 0.0008, 0.8339, 0.5479], ["Ga", 0.0014, 0.3344, 0.5468], ["N", 0.0, 0.5, 0.5334], ["N", 0.1667, 0.8333, 0.5334], ["N", 0.0, 0.0, 0.5334], ["N", 0.1667, 0.3333, 0.5334], ["N", 0.3333, 0.6667, 0.5334], ["N", 0.3333, 0.1667, 0.5334], ["N", 0.5, 0.5, 0.5334], ["N", 0.6667, 0.8333, 0.5334], ["N", 0.5, 0.0, 0.5334], ["N", 0.6667, 0.3333, 0.5334], ["N", 0.8333, 0.6667, 0.5334], ["N", 0.8333, 0.1667, 0.5334], ["Ga", 0.0, 0.5, 0.4913], ["Ga", 0.1667, 0.8333, 0.4913], ["Ga", 0.0, 0.0, 0.4913], ["Ga", 0.1667, 0.3333, 0.4913], ["Ga", 0.3333, 0.6667, 0.4913], ["Ga", 0.3333, 0.1667, 0.4913], ["Ga", 0.5, 0.5, 0.4913], ["Ga", 0.6667, 0.8333, 0.4913], ["Ga", 0.5, 0.0, 0.4913], ["Ga", 0.6667, 0.3333, 0.4913], ["Ga", 0.8333, 0.6667, 0.4913], ["Ga", 0.8333, 0.1667, 0.4913], ["N", 0.1667, 0.6667, 0.4776], ["N", 0.3333, 1.0, 0.4776], ["N", 0.1667, 0.1667, 0.4776], ["N", 0.3333, 0.5, 0.4776], ["N", 0.5, 0.8333, 0.4776], ["N", 0.5, 0.3333, 0.4776], ["N", 0.6667, 0.6667, 0.4776], ["N", 0.8333, 1.0, 0.4776], ["N", 0.6667, 0.1667, 0.4776], ["N", 0.8333, 0.5, 0.4776], ["N", 0.0, 0.8333, 0.4776], ["N", 1.0, 0.3333, 0.4776], ["Ga", 0.1667, 0.6667, 0.4355], ["Ga", 0.3333, 1.0, 0.4355], ["Ga", 0.1667, 0.1667, 0.4355], ["Ga", 0.3333, 0.5, 0.4355], ["Ga", 0.5, 0.8333, 0.4355], ["Ga", 0.5, 0.3333, 0.4355], ["Ga", 0.6667, 0.6667, 0.4355], ["Ga", 0.8333, 1.0, 0.4355], ["Ga", 0.6667, 0.1667, 0.4355], ["Ga", 0.8333, 0.5, 0.4355], ["Ga", 0.0, 0.8333, 0.4355], ["Ga", 1.0, 0.3333, 0.4355], ["N", 0.0, 0.5, 0.4218], ["N", 0.1667, 0.8333, 0.4218], ["N", 0.0, 0.0, 0.4218], ["N", 0.1667, 0.3333, 0.4218], ["N", 0.3333, 0.6667, 0.4218], ["N", 0.3333, 0.1667, 0.4218], ["N", 0.5, 0.5, 0.4218], ["N", 0.6667, 0.8333, 0.4218], ["N", 0.5, 0.0, 0.4218], ["N", 0.6667, 0.3333, 0.4218], ["N", 0.8333, 0.6667, 0.4218], ["N", 0.8333, 0.1667, 0.4218], ["Ga", 0.0, 0.5, 0.3797], ["Ga", 0.1667, 0.8333, 0.3797], ["Ga", 0.0, 0.0, 0.3797], ["Ga", 0.1667, 0.3333, 0.3797], ["Ga", 0.3333, 0.6667, 0.3797], ["Ga", 0.3333, 0.1667, 0.3797], ["Ga", 0.5, 0.5, 0.3797], ["Ga", 0.6667, 0.8333, 0.3797], ["Ga", 0.5, 0.0, 0.3797], ["Ga", 0.6667, 0.3333, 0.3797], ["Ga", 0.8333, 0.6667, 0.3797], ["Ga", 0.8333, 0.1667, 0.3797], ["N", 0.1667, 0.6667, 0.3659], ["N", 0.3333, 1.0, 0.3659], ["N", 0.1667, 0.1667, 0.3659], ["N", 0.3333, 0.5, 0.3659], ["N", 0.5, 0.8333, 0.3659], ["N", 0.5, 0.3333, 0.3659], ["N", 0.6667, 0.6667, 0.3659], ["N", 0.8333, 1.0, 0.3659], ["N", 0.6667, 0.1667, 0.3659], ["N", 0.8333, 0.5, 0.3659], ["N", 0.0, 0.8333, 0.3659], ["N", 1.0, 0.3333, 0.3659], ["H", 0.3333, 1.0, 0.344], ["H", 0.1667, 0.1667, 0.344], ["H", 0.3333, 0.5, 0.344], ["H", 0.5, 0.8333, 0.344], ["H", 0.6667, 0.6667, 0.344], ["H", 0.6667, 0.1667, 0.344], ["H", 0.8333, 0.5, 0.344], ["H", 0.0, 0.8333, 0.344], ["H", 1.0, 0.3333, 0.344], ["Ga", 0.9979, 0.5016, 0.002], ["Ga", 0.1679, 0.8305, 0.9985], ["Ga", 0.9972, 0.0011, 0.9984], ["Ga", 0.1632, 0.3316, 0.0033], ["Ga", 0.3296, 0.6619, 0.0009], ["Ga", 0.3293, 0.1667, 0.0005], ["Ga", 0.4975, 0.497, 0.0017], ["Ga", 0.6689, 0.8316, 0.9983], ["Ga", 0.5036, 0.0025, 0.0003], ["Ga", 0.6685, 0.3341, 0.0027], ["Ga", 0.8291, 0.6643, 0.0001], ["Ga", 0.8331, 0.1716, 0.9974], ["N", 0.1665, 0.6668, 0.015], ["N", 0.3332, 0.9998, 0.0126], ["N", 0.1615, 0.1628, 0.0147], ["N", 0.3322, 0.4977, 0.0149], ["N", 0.5007, 0.8311, 0.0121], ["N", 0.4984, 0.3308, 0.0141], ["N", 0.6646, 0.6666, 0.0142], ["N", 0.8302, 0.0016, 0.0123], ["N", 0.6691, 0.1677, 0.0148], ["N", 0.8328, 0.5031, 0.0155], ["N", 0.9999, 0.8336, 0.0117], ["N", 0.9956, 0.3341, 0.0147], ["Ga", 0.1666, 0.667, 0.0561], ["Ga", 0.3332, 0.9997, 0.0551], ["Ga", 0.1654, 0.1653, 0.0561], ["Ga", 0.3333, 0.5, 0.0564], ["Ga", 0.5008, 0.8331, 0.055], ["Ga", 0.4997, 0.3328, 0.056], ["Ga", 0.6669, 0.6674, 0.0558], ["Ga", 0.8328, 0.0008, 0.0547], ["Ga", 0.6679, 0.1667, 0.056], ["Ga", 0.8336, 0.501, 0.0565], ["Ga", 0.0003, 0.8336, 0.0547], ["Ga", 0.9981, 0.3329, 0.0561], ["N", 0.0, 0.5, 0.0696], ["N", 0.1667, 0.8333, 0.0696], ["N", 0.0, 0.0, 0.0696], ["N", 0.1667, 0.3333, 0.0696], ["N", 0.3333, 0.6667, 0.0696], ["N", 0.3333, 0.1667, 0.0696], ["N", 0.5, 0.5, 0.0696], ["N", 0.6667, 0.8333, 0.0696], ["N", 0.5, 0.0, 0.0696], ["N", 0.6667, 0.3333, 0.0696], ["N", 0.8333, 0.6667, 0.0696], ["N", 0.8333, 0.1667, 0.0696], ["Ga", 0.0, 0.5, 0.1116], ["Ga", 0.1667, 0.8333, 0.1116], ["Ga", 0.0, 0.0, 0.1116], ["Ga", 0.1667, 0.3333, 0.1116], ["Ga", 0.3333, 0.6667, 0.1116], ["Ga", 0.3333, 0.1667, 0.1116], ["Ga", 0.5, 0.5, 0.1116], ["Ga", 0.6667, 0.8333, 0.1116], ["Ga", 0.5, 0.0, 0.1116], ["Ga", 0.6667, 0.3333, 0.1116], ["Ga", 0.8333, 0.6667, 0.1116], ["Ga", 0.8333, 0.1667, 0.1116], ["N", 0.1667, 0.6667, 0.1254], ["N", 0.3333, 1.0, 0.1254], ["N", 0.1667, 0.1667, 0.1254], ["N", 0.3333, 0.5, 0.1254], ["N", 0.5, 0.8333, 0.1254], ["N", 0.5, 0.3333, 0.1254], ["N", 0.6667, 0.6667, 0.1254], ["N", 0.8333, 1.0, 0.1254], ["N", 0.6667, 0.1667, 0.1254], ["N", 0.8333, 0.5, 0.1254], ["N", 0.0, 0.8333, 0.1254], ["N", 1.0, 0.3333, 0.1254], ["Ga", 0.1667, 0.6667, 0.1674], ["Ga", 0.3333, 1.0, 0.1674], ["Ga", 0.1667, 0.1667, 0.1674], ["Ga", 0.3333, 0.5, 0.1674], ["Ga", 0.5, 0.8333, 0.1674], ["Ga", 0.5, 0.3333, 0.1674], ["Ga", 0.6667, 0.6667, 0.1674], ["Ga", 0.8333, 1.0, 0.1674], ["Ga", 0.6667, 0.1667, 0.1674], ["Ga", 0.8333, 0.5, 0.1674], ["Ga", 0.0, 0.8333, 0.1674], ["Ga", 1.0, 0.3333, 0.1674], ["N", 0.0, 0.5, 0.1812], ["N", 0.1667, 0.8333, 0.1812], ["N", 0.0, 0.0, 0.1812], ["N", 0.1667, 0.3333, 0.1812], ["N", 0.3333, 0.6667, 0.1812], ["N", 0.3333, 0.1667, 0.1812], ["N", 0.5, 0.5, 0.1812], ["N", 0.6667, 0.8333, 0.1812], ["N", 0.5, 0.0, 0.1812], ["N", 0.6667, 0.3333, 0.1812], ["N", 0.8333, 0.6667, 0.1812], ["N", 0.8333, 0.1667, 0.1812], ["Ga", 0.0, 0.5, 0.2233], ["Ga", 0.1667, 0.8333, 0.2233], ["Ga", 0.0, 0.0, 0.2233], ["Ga", 0.1667, 0.3333, 0.2233], ["Ga", 0.3333, 0.6667, 0.2233], ["Ga", 0.3333, 0.1667, 0.2233], ["Ga", 0.5, 0.5, 0.2233], ["Ga", 0.6667, 0.8333, 0.2233], ["Ga", 0.5, 0.0, 0.2233], ["Ga", 0.6667, 0.3333, 0.2233], ["Ga", 0.8333, 0.6667, 0.2233], ["Ga", 0.8333, 0.1667, 0.2233], ["N", 0.1667, 0.6667, 0.237], ["N", 0.3333, 1.0, 0.237], ["N", 0.1667, 0.1667, 0.237], ["N", 0.3333, 0.5, 0.237], ["N", 0.5, 0.8333, 0.237], ["N", 0.5, 0.3333, 0.237], ["N", 0.6667, 0.6667, 0.237], ["N", 0.8333, 1.0, 0.237], ["N", 0.6667, 0.1667, 0.237], ["N", 0.8333, 0.5, 0.237], ["N", 0.0, 0.8333, 0.237], ["N", 1.0, 0.3333, 0.237], ["H", 0.3333, 1.0, 0.2589], ["H", 0.1667, 0.1667, 0.2589], ["H", 0.3333, 0.5, 0.2589], ["H", 0.5, 0.8333, 0.2589], ["H", 0.6667, 0.6667, 0.2589], ["H", 0.6667, 0.1667, 0.2589], ["H", 0.8333, 0.5, 0.2589], ["H", 0.0, 0.8333, 0.2589], ["H", 1.0, 0.3333, 0.2589], ["O", 0.9885, 0.587, 0.758], ["O", 0.4533, 0.5871, 0.9129], ["Ta", 0.0748, 0.7084, 0.7908], ["O", 0.7064, 0.3474, 0.9641], ["O", 0.5847, 0.5323, 0.7918], ["Ta", 0.8157, 0.3778, 0.8457], ["O", 0.6891, 0.807, 0.9575], ["Ta", 0.6892, 0.9685, 0.8251], ["O", 0.8695, 0.2812, 0.7504], ["O", 0.3939, 0.5116, 0.7483], ["O", 0.9941, 0.3896, 0.8523], ["O", 0.8742, 0.0224, 0.8385], ["O", 0.033, 0.289, 0.8038], ["O", 0.1377, 0.867, 0.8164], ["Ta", 0.5715, 0.8271, 0.7193], ["O", 0.7064, 0.5436, 0.9126], ["O", 0.0204, 0.1772, 0.6853], ["O", 0.6857, 0.0201, 0.7111], ["O", 0.3335, 0.68, 0.6412], ["O", 0.99, 0.5275, 0.9626], ["Ta", 0.435, 0.9605, 0.772], ["O", 0.6835, 0.7878, 0.9045], ["Ta", 0.3157, 0.2028, 0.9231], ["O", 0.9535, 0.8652, 0.9072], ["O", 0.5098, 0.2325, 0.9297], ["O", 0.6054, 0.7747, 0.7549], ["Ta", 0.2708, 0.0532, 0.824], ["O", 0.0512, 0.616, 0.6976], ["Ta", 0.7474, 0.6632, 0.8192], ["Ta", 0.8578, 0.2384, 0.7894], ["O", 0.2958, 0.6318, 0.9622], ["Ta", 0.1779, 0.6565, 0.9381], ["O", 0.15, 0.0702, 0.8552], ["O", 0.3744, 0.076, 0.7899], ["O", 0.8547, 0.2071, 0.6392], ["Ta", 0.6702, 0.6921, 0.6593], ["O", 0.2374, 0.8166, 0.7701], ["O", 0.1543, 0.3032, 0.6408], ["O", 0.4106, 0.2606, 0.8335], ["O", 0.9957, 0.645, 0.9173], ["O", 0.4988, 0.4992, 0.9622], ["Ta", 0.3523, 0.9371, 0.8881], ["Ta", 0.8294, 0.4976, 0.9372], ["O", 0.2016, 0.335, 0.8469], ["O", 0.7909, 0.6311, 0.9609], ["O", 0.5549, 0.5748, 0.8565], ["Ta", 0.9642, 0.4783, 0.7258], ["O", 0.9027, 0.5497, 0.8663], ["Ta", 0.1844, 0.4894, 0.8353], ["Ta", 0.1654, 0.1556, 0.6684], ["O", 0.5777, 0.864, 0.8591], ["O", 0.6571, 0.7735, 0.8113], ["Ta", 0.9989, 0.3172, 0.6644], ["O", 0.5319, 0.155, 0.6957], ["Ta", 0.49, 0.618, 0.7808], ["O", 0.0327, 0.5008, 0.6423], ["O", 0.9666, 0.9997, 0.9592], ["O", 0.5376, 0.0379, 0.9033], ["O", 0.8812, 0.3104, 0.695], ["Ta", 0.9692, 0.7317, 0.8818], ["Ta", 0.204, 0.6811, 0.6671], ["Ta", 0.8522, 0.933, 0.9266], ["O", 0.1579, 0.2248, 0.9165], ["Ta", 0.5325, 0.3754, 0.8598], ["O", 0.5194, 0.5322, 0.6436], ["O", 0.0411, 0.0177, 0.6425], ["O", 0.6709, 0.8365, 0.6401], ["O", 0.4442, 0.8715, 0.7378], ["O", 0.2231, 0.0467, 0.6899], ["O", 0.2745, 0.0275, 0.9083], ["O", 0.314, 0.6121, 0.8623], ["O", 0.7999, 0.3382, 0.9156], ["O", 0.7362, 0.1623, 0.8302], ["Nb", 0.6886, 0.2019, 0.7203], ["O", 0.7578, 0.397, 0.7234], ["O", 0.5083, 0.9071, 0.8016], ["O", 0.1507, 0.8135, 0.8725], ["O", 0.2972, 0.1791, 0.9624], ["O", 0.0987, 0.4589, 0.9197], ["O", 0.8915, 0.7047, 0.7944], ["O", 0.3078, 0.7655, 0.9079], ["O", 0.3323, 0.1629, 0.6439], ["O", 0.1753, 0.4873, 0.6799], ["O", 0.5492, 0.0369, 0.9625], ["O", 0.3343, 0.5597, 0.8054], ["O", 0.1843, 0.8031, 0.96], ["O", 0.4029, 0.6697, 0.7016], ["Ta", 0.3785, 0.0371, 0.6717], ["Ta", 0.2835, 0.476, 0.7131], ["O", 0.3288, 0.8583, 0.6859], ["O", 0.8837, 0.0972, 0.9102], ["O", 0.7023, 0.4811, 0.8338], ["O", 0.8426, 0.1951, 0.9574], ["O", 0.6399, 0.2893, 0.8677], ["Ta", 0.6182, 0.6256, 0.9355], ["Nb", 0.0269, 0.2786, 0.9328], ["Nb", 0.5027, 0.6843, 0.8776], ["O", 0.5927, 0.1324, 0.7555], ["O", 0.8187, 0.68, 0.6436], ["O", 0.2919, 0.3322, 0.6945], ["O", 0.3825, 0.0075, 0.8506], ["O", 0.1716, 0.8057, 0.6428], ["O", 0.8567, 0.7542, 0.8519], ["Ta", 0.6352, 0.1727, 0.9339], ["O", 0.1285, 0.3235, 0.9652], ["O", 0.1223, 0.447, 0.733], ["O", 0.8395, 0.3923, 0.8052], ["Ta", 0.071, 0.152, 0.8328], ["O", 0.4865, 0.035, 0.6406], ["O", 0.1533, 0.1187, 0.8021], ["O", 0.1156, 0.6017, 0.8148], ["O", 0.7754, 0.0427, 0.7872], ["O", 0.6726, 0.7447, 0.6977], ["O", 0.4212, 0.3361, 0.8929]]}, "definitions": "The barrier for holes is the channel's valence edge less the insulator's, and that for electrons is the insulator's conduction edge less the channel's. By our own rule, the glass's valence edge passes over one filled level for every 20 anions, which in oxides usually puts it 0.2 to 0.7 eV under the highest, and with nitrogen can put it further. Its conduction edge passes over up to as many empty levels that are spread over fewer than ten atoms.", "run_times": ["r²SCAN and HSE06 on the channel's crystal (4 atoms): 11 s on 16 vCPUs (Intel Xeon).", "melt, quench and vibrations of the glass with PET-MAD, 6 runs (98 atoms): 965 to 2,458 s each on 4 vCPUs (AMD EPYC, Intel Xeon).", "r²SCAN relaxation of the glass in the DFT code, 6 runs (98 atoms): 195 to 579 s each on 16 vCPUs (AMD EPYC, Intel Xeon).", "levels of the glass in the DFT code, once with HSE06 and twice with dielectric-dependent PBE0, 6 runs (98 atoms): 255 to 442 s each on 16 vCPUs (AMD EPYC, Intel Xeon).", "melt and quench of the insulator on the channel with PET-MAD, 10 runs (282 atoms): 638 to 1,809 s each on 16 vCPUs (AMD EPYC, Intel Xeon).", "r²SCAN relaxation of the stack in the DFT code, 10 runs (372 atoms): 343 to 1,352 s each on 16 vCPUs (AMD EPYC, Intel Xeon)."]}